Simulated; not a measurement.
{"formula": "TiFeRuSi", "space_group": "F-43m", "property": "point defect", "of": {"defect": "C on Si's site"}, "method": {"name": "DD-RSH-CAM supercell at one k-point, with the atoms held where r²SCAN left them after a search in PBEsol, and corrected for its size", "program": "VASP 6.6.1, with our DFT code for the band gap and the permittivities, and pydefect 0.10.1 for the correction"}, "notes": ["VASP then ran DD-RSH-CAM on one of the defect's structures and on the perfect cell, with the atoms held. Those are the states that were stable in r²SCAN or might become so, and the hybrid hasn't tested any other charge. The valence-band top is the perfect cell's highest level, moved by r²SCAN's step from its k-point to the true top, and the gap of 1.2 eV is DD-RSH-CAM's by our DFT code. DD-RSH-CAM's share of exact exchange falls from 100% at short range to 4% at long range, which is the inverse of the crystal's electronic permittivity, and is half way between at 0.3 Å. Where a band edge is made of d levels whose shell isn't full, DD-RSH-CAM's gap can be far too wide: by 1 to 3 eV in the monoxides from MnO to NiO (Liu et al., 2020, J. Phys.: Condens. Matter 32, 015502). In our tests it is 0.7 eV too wide in TiO₂, whose shell is empty, and in LiCoO₂, whose cobalt has no moment, it is 6.5 eV where HSE06 gives 4.2.", "An electron that might trap itself beside it wasn't sought. Only the nearest neighbours are listed, so longer bonds may be left out.", "The remaining notes are on the crystal's structure and ground state.", "r²SCAN puts the magnetic metals Cr, Fe and Co too low in energy beside many of their compounds, so one that has been made can seem unstable, most of all where that element is among its competing phases.", "In an intermetallic compound, boride, carbide or silicide of a transition metal, the gap in r²SCAN can be too wide as well as too narrow."], "caution": "Some of these results are doubtful; see the notes after them.", "values": {"host_band_gap_eV": 1.25, "stable_charges": [0], "transition_levels": []}, "structure": {"cell": {"a": 5.821}, "sites": [["Ti", "4a", 0, 0, 0], ["Fe", "4c", 0.25, 0.25, 0.25], ["Ru", "4d", 0.75, 0.75, 0.75], ["Si", "4b", 0.5, 0.5, 0.5]], "relaxed_in": "r²SCAN", "starting_structure": "a calculated one from the Open Quantum Materials Database"}, "ground_state": {"method": "r²SCAN", "program": "our DFT code", "energy_above_hull_meV_per_atom": 39, "magnetic_order": "none"}, "notes_on_the_results": {"notes": ["Charges from +2 to −2 were calculated, in a supercell of 64 atoms whose images lie 10.1 Å apart. There, at one mean-value k-point, away from Γ, VASP relaxed 15 defect structures with PBEsol, and then, with r²SCAN, the best at each charge that the defect held. A relaxation stops, often at its first step in the second functional, once it is predicted to gain under 4 meV more in the first or 8 meV in the second, and that gain is counted. One that runs out of steps may have up to 50 meV left. The size correction (after Kumagai and Oba) uses a static permittivity of 52.", "The defect is neutral at every Fermi level, with no level found in the gap. No positive state was found to be stable in the gap. No negative state was found to be stable in the gap.", "Counting from the valence-band top, the study from r²SCAN's energies, in HSE06's gap of 1.4 eV, has no level in the gap.", "At a charge of 0, it has 2 Fe at 1.98 to 2.01 Å, 2 Ru at 2.11 Å and 5 Ti at 2.24 to 3.01 Å, where Si had 4 Fe at 2.52 Å, 4 Ru at 2.52 Å and 6 Ti at 2.91 Å (of which 1 Ti is now 3.70 Å away, 2 Fe are now 3.13 Å away and 2 Ru are now 3.09 Å away), and lies 0.8 Å off the site.", "At a charge of 0, DD-RSH-CAM leaves a force of 0.8 eV/Å, net of any in the perfect cell, on an atom, so that state might gain up to some tenths of an eV by relaxing."], "on_the_method": {"known_error": "This sort of defect wasn't checked systematically, but donors' levels deeper than 0.1 eV were 0.4 eV from measured ones on average, and anion vacancies' 0.2 eV."}}, "run_times": {"this_property": ["Our DFT code, r²SCAN DFPT permittivity and Born charges with their ground state (4 atoms, 9×9×9 k-mesh, further k-points of its own for the field's response): 26 s on 4 vCPUs (Intel Xeon).", "Our DFT code, RPA@r²SCAN dielectric matrix at one q-point with its ground state (4 atoms, 2×2×2 k-mesh, 443 empty bands, 150 eV screening cutoff): 5 s on 4 vCPUs (Intel Xeon).", "Our DFT code, DD-RSH-CAM single point (4 atoms, 7×7×7 k-mesh): 13 s on 16 vCPUs (AMD EPYC).", "Our DFT code, DD-RSH-CAM's screened stand-in single point with band energies (4 atoms, 7×7×7 k-mesh, bands at 2 k-points): 28 s on 16 vCPUs (AMD EPYC).", "Our DFT code, r²SCAN single point (4 atoms, 6×6×6 k-mesh): 5 s on 4 vCPUs (AMD EPYC).", "Our DFT code, HSE06 single point with band energies (4 atoms, 7×7×7 k-mesh, bands at 2 k-points): 20 s on 16 vCPUs (AMD EPYC).", "Our DFT code, r²SCAN single point with band energies (4 atoms, 7×7×7 k-mesh, bands at 4 k-points): 5 s on 4 vCPUs (AMD EPYC).", "Our DFT code, r²SCAN DFPT Γ-point phonons, permittivity and Born charges with their ground state (4 atoms, 9×9×9 k-mesh, further k-points of its own for the field's response): 31 s on 4 vCPUs (AMD EPYC).", "pydefect, finite-size charge corrections, 13 runs: 2 to 3 s each on 4 vCPUs, summing to 32 s.", "Its runs, timed or not, include those on the perfect crystal, and the semilocal search for the defect's structures."]}}